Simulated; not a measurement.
{"formula": "ZnV2O4", "space_group": "I4_1/a", "property": "vacancy", "of": {"defect": "Zn vacancy", "charge": 0}, "method": {"name": "r²SCAN+U (U = 1 eV on V) supercell, relaxed in a fixed cell", "program": "dft"}, "notes": ["It is in an antiferromagnetic supercell of 112 atoms that repeats every 11.9 Å.", "In the compound the chemical potential of Zn is at most its element's, and wherever it is lower, the vacancy costs less by as much.", "Only the neutral defect was calculated, though in a crystal with a gap a charged one may cost less.", "The remaining notes are on the crystal's structure and ground state.", "In our tests on oxides, the gap in r²SCAN with a U missed measured ones by 0.5 eV on average, and was about as often too wide as too narrow.", "r²SCAN+U can choose the wrong magnetic order, or give one to a crystal that really has none.", "With a U, an order of the d orbitals can distort a crystal far more than it really does."], "structure": {"origin_choice": 2, "cell": {"a": 5.976, "c": 8.332}, "sites": [["Zn", "4a", 0, 0.25, 0.125], ["V", "8d", 0, 0, 0.5], ["O", "16f", 0.0077, 0.0194, 0.7397]], "relaxed_in": "r²SCAN+U (U = 1 eV on V)", "starting_structure": "a measured one from the Crystallography Open Database"}, "values": {"formation_energy_with_its_atom_put_in_its_element_eV": 2.89, "element_as": "hcp Zn (space group P6_3/mmc)", "change_of_net_moment_muB": 0.0}, "ground_state": {"method": "r²SCAN+U", "program": "dft", "energy_above_hull_meV_per_atom": 0, "magnetic_order": "antiferromagnetic"}, "notes_on_the_results": {"notes": ["Relaxing moves the nearest atoms: 4 O by 0.12 Å outwards.", "The crystal's gap in r²SCAN+U is 1.39 eV, and the vacancy leaves 4.0 empty states in it, about 0.9 eV above the valence band.", "If Zn's charge in the crystal is +2, as was assumed, its vacancy leaves two holes. A U can hold them on single atoms, so relaxations were started with them on chosen atoms, and with none chosen. In the lowest, they go mainly to 2 V at 3.5 Å from the empty site. The moment within those atoms' spheres is 0.8 μB, against 1.5 in the crystal. Of the three starts, one ended in that state. The start on 2 V at 3.5 Å ended with them on 2 V at 3.5 Å, 0.04 eV higher. The start on 1 V at 3.5 Å and 1 V at 5.4 Å ended with them on 2 V at 3.5 Å, 0.03 eV higher. No start put a lone hole on a single anion. Other placements may be lower.", "A learned potential (PET-OMat) gave DFT its first guess, and found no other low minimum by pushing the atoms around this vacancy. Two further starting structures for DFT had a new bond between two of the vacancy's anions. Those gave no clearly lower form. Also relaxed: the same site from a starting structure with bonded anions, 0.03 eV higher (its largest move is O's 0.15 Å); the same site from a starting structure with bonded anions, 0.11 eV higher (its largest move is O's 0.15 Å).", "The remaining notes are on the crystal's structure and ground state.", "The crystal's relaxation began in space group Fd-3m with 14 atoms in the primitive cell, and didn't keep that symmetry."]}, "run_times": {"this_property": ["The learned potential PET-OMat, relaxations of a supercell with a vacancy (111 atoms, 1 defect position): 46 s on 16 vCPUs (Intel Xeon).", "r²SCAN+U relaxation in a fixed cell, 10 runs (2×2×2 k-mesh, spin-polarised): from 3.4 min (112 atoms, 6 steps) to 24 min (111 atoms, 18 steps) on 16 vCPUs (AMD EPYC), summing to 2.1 h.", "r²SCAN+U single point (28 atoms, 32 k-points, spin-polarised): 17 s on 4 vCPUs (AMD EPYC).", "r²SCAN+U single point, 4 runs (spin-polarised): from 10 s (28 atoms, 64 k-points) to 3.8 min (111 atoms, 16 k-points) on 16 vCPUs (AMD EPYC), summing to 9.9 min.", "Together these used 37 vCPU-hours.", "Its runs, timed or not, include those on the perfect crystal, but not any shared ones behind its element's energy."]}}